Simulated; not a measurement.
{"formula": "Cs3Cd2GeCl9", "space_group": "P-3m1", "property": "electric field gradients and quadrupole couplings", "method": {"name": "r²SCAN+rVV10", "program": "dft", "known_error": "In our tests on 74 crystals, 83 quadrupole couplings of various elements lay typically 10% from the measured ones, and within 25% four times in five, though small ones can be far off."}, "notes": ["The gradients are for atoms at rest. Vzz is the tensor's principal value of largest size. A coupling is the size of eQVzz/h, for the isotope's tabulated quadrupole moment Q (Stone, IAEA, INDC(NDS)-0833, 2021). A site's number counts its element's sites in the structure's order.", "The remaining notes are on the crystal's structure and ground state.", "The gap of a halide in r²SCAN+rVV10 is typically 25 to 35% too narrow, by our tests."], "structure": {"cell": {"a": 7.394, "c": 9.053}, "sites": [["Cs", "1a", 0, 0, 0], ["Cs", "2d", "1/3", "2/3", 0.333], ["Cd", "2d", "1/3", "2/3", 0.8339], ["Ge", "1b", 0, 0, 0.5], ["Cl", "3e", 0.5, 0, 0], ["Cl", "6i", 0.167, 0.833, 0.667]], "relaxed_in": "r²SCAN+rVV10", "starting_structure": "a calculated one from the Alexandria database"}, "values": {"sites": {"Cs1": {"Vzz_1e21_V_per_m2": 0.114, "asymmetry": 0.0, "isotope": "133Cs", "quadrupole_coupling_size_MHz": 0.0094, "highest_NQR_line_MHz": 0.002}, "Cs2": {"Vzz_1e21_V_per_m2": -0.066, "asymmetry": 0.0, "isotope": "133Cs", "quadrupole_coupling_size_MHz": 0.0055, "highest_NQR_line_MHz": 0.0012}, "Cd": {"Vzz_1e21_V_per_m2": 0.086, "asymmetry": 0.0}, "Ge": {"Vzz_1e21_V_per_m2": 0.35, "asymmetry": 0.0, "isotope": "73Ge", "quadrupole_coupling_size_MHz": 1.66, "highest_NQR_line_MHz": 0.277}, "Cl1": {"Vzz_1e21_V_per_m2": 12.6, "asymmetry": 0.0, "Vzz_axis": "towards a neighbouring Cd", "isotope": "35Cl", "quadrupole_coupling_size_MHz": 24.8, "highest_NQR_line_MHz": 12.4}, "Cl2": {"Vzz_1e21_V_per_m2": 12.8, "asymmetry": 0.0, "Vzz_axis": "along its bonds to Cd and Ge", "isotope": "35Cl", "quadrupole_coupling_size_MHz": 25.3, "highest_NQR_line_MHz": 12.6}}}, "ground_state": {"method": "r²SCAN+rVV10", "program": "dft", "energy_above_hull_meV_per_atom": 8, "magnetic_order": "none"}, "notes_on_the_results": {"notes": ["By Löwdin's projections, Cl1's p orbital along the axis of Vzz holds 1.80 electrons, and the two across it 1.90 each on average; Cl2's p orbital along the axis of Vzz holds 1.71 electrons, and the two across it 1.89 each on average. These counts move charge from anions to cations, so they compare only between sites with like neighbours, and to about 0.03 electron. In our tests an imbalance of under 0.2 electron followed the gradient poorly."]}, "run_times": {"this_property": ["r²SCAN+rVV10 single point with electric field gradients (15 atoms, 100 k-points): 22 s on 4 vCPUs (Intel Xeon).", "r²SCAN+rVV10 single point (15 atoms, 100 k-points): 21 s on 4 vCPUs (AMD EPYC).", "Together these used 2.9 vCPU-minutes."]}}